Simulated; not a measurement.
{"formula": "C9H10N2O5", "space_group": "P-1", "property": "electric field gradients and quadrupole couplings", "method": {"name": "r²SCAN+rVV10", "program": "dft", "known_error": "In our tests on 74 crystals, 83 quadrupole couplings of various elements lay typically 10% from the measured ones, and within 25% four times in five, though small ones can be far off."}, "notes": ["The gradients are for atoms at rest. Vzz is the tensor's principal value of largest size. A coupling is the size of eQVzz/h, for the isotope's tabulated quadrupole moment Q (Stone, IAEA, INDC(NDS)-0833, 2021). A site's number counts its element's sites in the structure's order.", "Our tests had no ²H, and no ¹⁴N in a molecule. Where water or a CH₃, NH₃ or NH₄ group turns, a measured coupling is an average, and can be far smaller.", "The remaining notes are on the crystal's structure and ground state.", "In a crystal of molecules, the gap in r²SCAN+rVV10 was typically 35 to 45% narrower than by G₀W₀ in our tests."], "caution": "Some of these results are doubtful; see the notes after them.", "structure": {"cell": {"a": 5.054, "b": 7.447, "c": 12.919, "alpha": 75.28, "beta": 82.43, "gamma": 78.27}, "sites": [["C", "2i", 0.0107, 0.3268, 0.4282], ["C", "2i", 0.0337, 0.2494, 0.0629], ["C", "2i", 0.0416, 0.7941, 0.4626], ["C", "2i", 0.0695, 0.1037, 0.1674], ["C", "2i", 0.1038, 0.556, 0.2323], ["C", "2i", 0.1382, 0.4177, 0.704], ["C", "2i", 0.2578, 0.2862, 0.3696], ["C", "2i", 0.2663, 0.2262, 0.9792], ["C", "2i", 0.3045, 0.4041, 0.2694], ["H", "2i", -0.0154, 0.6136, 0.9184], ["H", "2i", 0.1203, 0.9735, 0.6893], ["H", "2i", 0.1579, 0.7553, 0.9659], ["H", "2i", 0.1388, 0.6539, 0.1564], ["H", "2i", 0.2996, 0.3012, 0.732], ["H", "2i", 0.3189, 0.8379, 0.3366], ["H", "2i", 0.4074, 0.1661, 0.4034], ["H", "2i", 0.4301, 0.6524, 0.4452], ["H", "2i", 0.4362, 0.0605, 0.889], ["H", "2i", 0.4941, 0.3786, 0.2212], ["O", "2i", 0.1451, 0.0797, 0.5779], ["O", "2i", 0.1451, 0.884, 0.7656], ["O", "2i", 0.265, 0.0823, 0.9359], ["O", "2i", 0.2809, 0.9904, 0.1887], ["O", "2i", 0.4357, 0.3274, 0.9538], ["N", "2i", 0.1861, 0.5284, 0.6074], ["N", "2i", 0.2858, 0.7607, 0.4126]], "relaxed_in": "r²SCAN+rVV10", "starting_structure": "a measured one from the Crystallography Open Database"}, "values": {"sites": {"C1": {"Vzz_1e21_V_per_m2": 2.21, "asymmetry": 0.67}, "C2": {"Vzz_1e21_V_per_m2": 1.14, "asymmetry": 0.99}, "C3": {"Vzz_1e21_V_per_m2": 3.72, "asymmetry": 0.41}, "C4": {"Vzz_1e21_V_per_m2": 3.96, "asymmetry": 0.59}, "C5": {"Vzz_1e21_V_per_m2": 3.41, "asymmetry": 0.04}, "C6": {"Vzz_1e21_V_per_m2": 2.95, "asymmetry": 0.61}, "C7": {"Vzz_1e21_V_per_m2": 3.47, "asymmetry": 0.12}, "C8": {"Vzz_1e21_V_per_m2": 3.64, "asymmetry": 0.88}, "C9": {"Vzz_1e21_V_per_m2": 4.07, "asymmetry": 0.06}, "H1": {"Vzz_1e21_V_per_m2": 2.76, "asymmetry": 0.06, "isotope": "2H", "quadrupole_coupling_size_MHz": 0.191, "highest_NQR_line_MHz": 0.146}, "H2": {"Vzz_1e21_V_per_m2": 1.51, "asymmetry": 0.2, "isotope": "2H", "quadrupole_coupling_size_MHz": 0.104, "highest_NQR_line_MHz": 0.083}, "H3": {"Vzz_1e21_V_per_m2": 2.62, "asymmetry": 0.07, "isotope": "2H", "quadrupole_coupling_size_MHz": 0.181, "highest_NQR_line_MHz": 0.139}, "H4": {"Vzz_1e21_V_per_m2": 2.86, "asymmetry": 0.03, "isotope": "2H", "quadrupole_coupling_size_MHz": 0.198, "highest_NQR_line_MHz": 0.15}, "H5": {"Vzz_1e21_V_per_m2": 2.84, "asymmetry": 0.09, "isotope": "2H", "quadrupole_coupling_size_MHz": 0.196, "highest_NQR_line_MHz": 0.151}, "H6": {"Vzz_1e21_V_per_m2": 3.26, "asymmetry": 0.18, "isotope": "2H", "quadrupole_coupling_size_MHz": 0.225, "highest_NQR_line_MHz": 0.179}, "H7": {"Vzz_1e21_V_per_m2": 2.79, "asymmetry": 0.04, "isotope": "2H", "quadrupole_coupling_size_MHz": 0.193, "highest_NQR_line_MHz": 0.146}, "H8": {"Vzz_1e21_V_per_m2": 3.41, "asymmetry": 0.15, "isotope": "2H", "quadrupole_coupling_size_MHz": 0.236, "highest_NQR_line_MHz": 0.185}, "H9": {"Vzz_1e21_V_per_m2": 2.74, "asymmetry": 0.09, "isotope": "2H", "quadrupole_coupling_size_MHz": 0.189, "highest_NQR_line_MHz": 0.146}, "H10": {"Vzz_1e21_V_per_m2": 2.83, "asymmetry": 0.02, "isotope": "2H", "quadrupole_coupling_size_MHz": 0.195, "highest_NQR_line_MHz": 0.147}, "O1": {"Vzz_1e21_V_per_m2": -12.0, "asymmetry": 0.8, "isotope": "17O", "quadrupole_coupling_size_MHz": 7.44, "highest_NQR_line_MHz": 2.04}, "O2": {"Vzz_1e21_V_per_m2": 12.1, "asymmetry": 0.1, "isotope": "17O", "quadrupole_coupling_size_MHz": 7.51, "highest_NQR_line_MHz": 2.25}, "O3": {"Vzz_1e21_V_per_m2": 12.7, "asymmetry": 0.31, "isotope": "17O", "quadrupole_coupling_size_MHz": 7.86, "highest_NQR_line_MHz": 2.31}, "O4": {"Vzz_1e21_V_per_m2": -13.0, "asymmetry": 0.41, "isotope": "17O", "quadrupole_coupling_size_MHz": 8.07, "highest_NQR_line_MHz": 2.35}, "O5": {"Vzz_1e21_V_per_m2": -15.7, "asymmetry": 0.08, "isotope": "17O", "quadrupole_coupling_size_MHz": 9.73, "highest_NQR_line_MHz": 2.92}, "N1": {"Vzz_1e21_V_per_m2": -9.34, "asymmetry": 0.29, "Vzz_axis": "at 58° to its shortest bond (to C)", "isotope": "14N", "quadrupole_coupling_size_MHz": 4.62, "highest_NQR_line_MHz": 3.79}, "N2": {"Vzz_1e21_V_per_m2": -5.95, "asymmetry": 0.28, "Vzz_axis": "at 88° to the line to its nearest atom, an H", "isotope": "14N", "quadrupole_coupling_size_MHz": 2.94, "highest_NQR_line_MHz": 2.41}}}, "ground_state": {"method": "r²SCAN+rVV10", "program": "dft", "energy_above_hull_meV_per_atom": 172, "magnetic_order": "none"}, "notes_on_the_results": {"notes": ["By Löwdin's projections, N1's p orbital along the axis of Vzz holds 1.61 electrons, and the two across it 1.15 each on average; N2's p orbital along the axis of Vzz holds 1.60 electrons, and the two across it 1.30 each on average. These counts move charge from anions to cations, so they compare only between sites with like neighbours, and to about 0.03 electron. In our tests such counts followed large changes of a gradient, but not always those of about 10%.", "Where the asymmetry is near 1, Vzz's sign and axis say little.", "The remaining notes are on the crystal's structure and ground state.", "Its volume ends 6% smaller than in the measured structure from which it began. The calculation leaves out thermal and zero-point expansion."]}, "run_times": {"this_property": ["r²SCAN+rVV10 single point with electric field gradients (52 atoms, 100 k-points): 17 s on 16 vCPUs (AMD EPYC).", "r²SCAN+rVV10 single point (52 atoms, 100 k-points): 48 s on 16 vCPUs (Intel Xeon).", "Together these used 17 vCPU-minutes."]}}